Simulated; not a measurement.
{"material": "P6₃/mmc Zr₂InN(0001) on I4/mcm W₂B(101)", "family": "joints between two conductors", "design": {"substrate": "W2B", "film": "Zr2InN", "fit": 1}, "method": "One abrupt interface between two stoichiometric slabs in vacuum, at 0 K, with the film strained to the substrate. Indices are on the axes of each space group's standard setting. Each crystal was relaxed beforehand in r²SCAN+rVV10 in VASP. The learned potential PET-MAD ranked its faces and endings, and with D3 chose the arrangement, and but for magnetic metals and some other magnets set the film's thinning and inner displacements and each slab's far face, which DFT holds as they are. r²SCAN+rVV10 in our DFT code (PAW, 480 eV, dipole correction) relaxed up to 6 Å on each side of the interface, and the same atoms of each slab alone, for up to three pairs of endings. The values are those of the pair with the highest work of separation less the cost of its two cuts, which is the potential's less what the bare slabs gain in DFT.", "check_against_measurements": {"summary": "The works were compared with published values for 30 pairs. The 6 pairs of solid elements, whose values rest on estimated surface energies, were 0.27 J/m² off (root mean square), but the 24 of a metal on a carbide, nitride or boride, mostly measured as liquid drops and then raised by 28% (the median by which the solid metals' calculated surface energies exceed their liquids' measured surface tensions), were 1.3 J/m² too high on average, and their differences hardly beat predicting none (1.15 against 1.26 J/m²). The work functions of 41 faces, nearly all of elements, were 0.31 eV off, and 0.11 eV too low on average. Works between other compounds, and the distance, are unchecked. About a fifth of the library was added after this comparison: most of its magnets, ordered alloys and semimetals, every crystal of over 24 atoms, and those with Pr, Nd or a noble gas.", "properties": {"work of separation": {"bar": "missed, with an error in a change of 1.18 J/m², against a bar of 0.45 and 1.44 for predicting no change", "least_change_taken_as_resolved": "1.45 J/m²"}, "contact potential": {"bar": "missed, with an error in a change of 0.41 eV, against a bar of 0.30 and 0.82 for predicting no change", "least_change_taken_as_resolved": "0.45 eV"}}}, "warnings": ["Nothing tests how far the two crystals would react in time, or whether this interface could be grown. Other faces, endings or oxygen contents can give very different values."], "substrate": {"formula": "W2B", "space_group": "I4/mcm", "lattice_lengths_A": [5.542, 5.542, 4.753], "face": "(101)", "cells_in_the_ending": 1, "outer_planes_before_relaxing": "WB, W at 0.6 Å, WB at 1.9 Å, W at 2.4 Å", "on_the_relaxed_bare_face": "each element's outermost atom lies at a depth of 0.0 Å for W and 0.0 Å for B", "bare_work_function_eV": 4.43}, "film": {"formula": "Zr2InN", "space_group": "P6_3/mmc", "lattice_lengths_A": [3.285, 3.285, 14.876], "face": "(0001)", "cells_in_the_ending": 1, "outer_planes_before_relaxing": "Zr, N at 1.3 Å, Zr at 2.5 Å", "on_the_relaxed_bare_face": "each element's outermost atom lies at a depth of 0.0 Å for Zr, 1.3 Å for N and 5.1 Å for In", "note": "The lattice lengths are the unstrained crystal's, and the bare levels the strained film's.", "bare_work_function_eV": 4.66}, "fit": "7 cells of Zr₂InN(0001) on 3 of W₂B(101), with [1-100] along [010], in 60.7 Å² and 119 atoms; the film is strained by −2.6% and −4.8% in the plane and +2.5% along its normal", "values": {"work_of_separation_J_per_m2": 5.17, "shortest_distance_across_A": 2.57, "contact_potential_eV": 0.22}, "standard_errors": {}, "definitions": {"work_of_separation_J_per_m2": "The energy to part the interface into two relaxed slabs, with the film still strained.", "shortest_distance_across_A": "The shortest distance between an atom of the substrate and one of the film.", "contact_potential_eV": "The film's work function less the substrate's, on the bare faces that join."}, "search": ["the learned potential PET-MAD, with D3's dispersion, relaxed 32 placings of 2 pairs of endings, and has a work of separation of 5.15 J/m² for this one", "W₂B ends, before relaxing and in one cell of its face, in WB, W at 0.6 Å, WB at 1.9 Å, W at 2.4 Å", "Zr₂InN ends, before relaxing and in one cell of its face, in Zr, N at 1.3 Å, Zr at 2.5 Å"], "other_endings": [], "bonding": "shortest distance across 2.57 Å (Zr–B, the film's atom first); contacts within 1.17 times their covalent radii and 0.7 Å of both atoms' shortest: Zr–B 8.2 per nm² at 2.57–2.89 Å, Zr–W 24.7 per nm² at 2.74–3.56 Å", "structure": {"cell_A": [[-3.351, 4.414, 0.0], [-7.048, -8.829, 0.0], [0.0, 0.0, 40.32]], "symbols": "W B W W B W W B W W B W W B W W B W W B W W B W W B W W B W W B W W B W W B W W B W W B W W B W W B W W B W W B W W B W W B W In Zr N Zr In Zr N Zr In Zr N Zr In Zr N Zr In Zr N Zr In Zr N Zr In Zr N Zr In Zr N Zr In Zr N Zr In Zr N Zr In Zr N Zr In Zr N Zr In Zr N Zr In Zr N Zr", "substrate_atoms": 63, "positions_from_the_learned_potential_A": [[-3.53, -0.51, 7.13], [-3.69, -2.79, 7.24], [-4.71, 2.15, 7.53], [-5.95, 0.12, 8.68], [-4.89, -3.67, 9.11], [-3.72, -1.63, 9.37], [-4.81, 2.15, 10.58], [-0.3, -0.22, 10.86], [-3.81, -4.06, 11.15], [-3.79, -1.7, 12.38], [-1.5, -1.14, 12.67], [-4.93, 0.92, 12.96], [-3.88, -4.11, 14.17], [-2.71, -2.04, 14.46], [-3.78, 2.94, 14.78], [-5.0, 0.86, 15.92], [-4.0, -2.99, 16.24], [-2.77, -0.95, 16.59], [-3.85, 2.85, 17.91], [-5.09, -3.9, 17.91], [-2.82, -3.34, 18.21], [-9.35, -4.92, 7.13], [-2.46, 1.62, 7.24], [-7.18, -6.67, 7.53], [-1.37, 0.12, 8.68], [-3.66, 0.75, 9.11], [-2.49, 2.78, 9.37], [-7.27, -6.68, 10.58], [-6.12, -4.63, 10.86], [-2.58, 0.35, 11.15], [-2.56, 2.72, 12.38], [-7.32, -5.55, 12.67], [-7.4, -7.91, 12.96], [-2.64, 0.3, 14.18], [-8.54, -6.48, 14.53], [-6.26, -5.92, 14.76], [-7.44, -7.96, 16.01], [-2.73, 1.46, 16.25], [-8.59, -5.33, 16.66], [-6.26, -5.92, 17.86], [-3.93, 0.5, 18.0], [-1.7, 1.03, 18.26], [-4.76, -4.92, 7.13], [-8.28, -2.79, 7.24], [-5.95, -2.26, 7.53], [-7.18, -4.29, 8.68], [-9.47, -3.67, 9.11], [-4.95, -6.05, 9.37], [-6.04, -2.27, 10.58], [-4.89, -0.22, 10.86], [-8.39, -4.06, 11.15], [-5.03, -6.11, 12.38], [-6.08, -1.14, 12.67], [-6.17, -3.5, 12.96], [-8.47, -4.13, 14.19], [-7.3, -2.04, 14.44], [-5.01, -1.5, 14.75], [-6.25, -3.56, 15.9], [-8.54, -2.97, 16.25], [-7.33, -0.94, 16.54], [-5.06, -1.61, 17.84], [-9.69, -3.9, 18.33], [-7.37, -3.27, 18.19], [-4.33, -0.4, 33.19], [-6.13, -0.61, 30.63], [-5.45, 1.07, 29.35], [-4.33, -0.4, 28.05], [-6.15, -0.59, 25.53], [-4.32, -0.41, 23.05], [-5.46, 1.07, 21.79], [-6.14, -0.66, 20.45], [-6.82, -2.29, 33.19], [-8.62, -2.51, 30.63], [-4.59, -5.23, 29.35], [-6.82, -2.29, 28.05], [-8.64, -2.49, 25.53], [-6.81, -2.31, 23.04], [-4.59, -5.26, 21.76], [-8.68, -2.53, 20.49], [-3.9, -3.55, 33.19], [-5.7, -3.77, 30.63], [-5.02, -2.08, 29.35], [-3.9, -3.55, 28.05], [-5.72, -3.75, 25.53], [-3.9, -3.56, 23.03], [-4.99, -2.09, 21.77], [-5.65, -3.77, 20.37], [-9.32, -4.18, 33.19], [-0.72, 0.02, 30.63], [-7.08, -7.13, 29.35], [-9.32, -4.18, 28.05], [-0.73, 0.04, 25.53], [-9.29, -4.2, 23.05], [-7.11, -7.09, 21.77], [-0.69, 0.01, 20.58], [-6.4, -5.44, 33.19], [-8.2, -5.66, 30.63], [-7.51, -3.97, 29.35], [-6.39, -5.44, 28.05], [-8.21, -5.64, 25.53], [-6.4, -5.45, 23.02], [-7.49, -4.0, 21.76], [-8.25, -5.58, 20.21], [-1.41, -1.66, 33.19], [-3.21, -1.88, 30.63], [-2.53, -0.19, 29.35], [-1.41, -1.66, 28.05], [-3.22, -1.85, 25.53], [-1.41, -1.68, 23.07], [-2.51, -0.17, 21.82], [-3.17, -1.8, 20.44], [-1.84, 1.5, 33.19], [-3.64, 1.28, 30.63], [-2.95, 2.96, 29.35], [-1.84, 1.49, 28.05], [-3.65, 1.3, 25.53], [-1.83, 1.51, 23.06], [-2.93, 2.92, 21.77], [-3.68, 1.28, 20.42]], "relaxed_positions_A": [[-3.53, -0.51, 7.13], [-3.69, -2.79, 7.24], [-4.71, 2.15, 7.53], [-5.95, 0.12, 8.68], [-4.89, -3.67, 9.11], [-3.72, -1.63, 9.37], [-4.81, 2.15, 10.58], [-0.3, -0.22, 10.86], [-3.81, -4.06, 11.15], [-3.79, -1.7, 12.38], [-1.5, -1.14, 12.67], [-4.93, 0.92, 12.96], [-3.88, -4.12, 14.18], [-2.71, -2.04, 14.45], [-3.78, 2.92, 14.79], [-5.02, 0.85, 15.93], [-4.02, -3.01, 16.27], [-2.79, -0.95, 16.6], [-3.89, 2.86, 17.92], [-5.12, -3.89, 17.89], [-2.84, -3.35, 18.22], [-9.35, -4.92, 7.13], [-2.46, 1.62, 7.24], [-7.18, -6.67, 7.53], [-1.37, 0.12, 8.68], [-3.66, 0.75, 9.11], [-2.49, 2.78, 9.37], [-7.27, -6.68, 10.58], [-6.12, -4.63, 10.86], [-2.58, 0.35, 11.15], [-2.56, 2.72, 12.38], [-7.32, -5.55, 12.67], [-7.4, -7.91, 12.96], [-2.65, 0.31, 14.19], [-8.55, -6.49, 14.53], [-6.27, -5.93, 14.76], [-7.44, -7.97, 16.05], [-2.75, 1.44, 16.27], [-8.61, -5.32, 16.66], [-6.27, -5.96, 17.87], [-3.94, 0.51, 18.01], [-1.71, 1.02, 18.26], [-4.76, -4.92, 7.13], [-8.28, -2.79, 7.24], [-5.95, -2.26, 7.53], [-7.18, -4.29, 8.68], [-9.47, -3.67, 9.11], [-4.95, -6.05, 9.37], [-6.04, -2.27, 10.58], [-4.89, -0.22, 10.86], [-8.39, -4.06, 11.15], [-5.03, -6.11, 12.38], [-6.08, -1.14, 12.67], [-6.17, -3.5, 12.96], [-8.48, -4.15, 14.18], [-7.32, -2.06, 14.45], [-5.01, -1.51, 14.77], [-6.26, -3.57, 15.91], [-8.54, -2.96, 16.21], [-7.35, -0.95, 16.56], [-5.07, -1.61, 17.85], [-9.72, -3.96, 18.38], [-7.41, -3.28, 18.18], [-4.36, -0.42, 33.26], [-6.16, -0.64, 30.7], [-5.47, 1.04, 29.43], [-4.36, -0.43, 28.12], [-6.17, -0.62, 25.61], [-4.36, -0.43, 23.09], [-5.49, 1.05, 21.83], [-6.17, -0.69, 20.49], [-6.85, -2.32, 33.26], [-8.65, -2.54, 30.7], [-4.61, -5.26, 29.43], [-6.85, -2.32, 28.12], [-8.66, -2.51, 25.61], [-6.84, -2.32, 23.07], [-4.63, -5.28, 21.77], [-8.72, -2.55, 20.53], [-3.93, -3.58, 33.26], [-5.73, -3.8, 30.7], [-5.04, -2.11, 29.43], [-3.93, -3.58, 28.12], [-5.74, -3.78, 25.61], [-3.93, -3.58, 23.06], [-5.02, -2.12, 21.78], [-5.68, -3.79, 20.4], [-9.34, -4.21, 33.26], [-0.74, -0.01, 30.7], [-7.11, -7.15, 29.43], [-9.34, -4.21, 28.12], [-0.76, 0.01, 25.61], [-9.32, -4.22, 23.1], [-7.14, -7.11, 21.82], [-0.74, 0.0, 20.62], [-6.42, -5.47, 33.26], [-8.22, -5.69, 30.7], [-7.54, -4.0, 29.43], [-6.42, -5.47, 28.12], [-8.23, -5.67, 25.61], [-6.42, -5.46, 23.06], [-7.53, -4.03, 21.79], [-8.29, -5.6, 20.28], [-1.44, -1.69, 33.26], [-3.24, -1.9, 30.7], [-2.55, -0.22, 29.43], [-1.43, -1.69, 28.12], [-3.25, -1.88, 25.61], [-1.43, -1.7, 23.11], [-2.54, -0.19, 21.85], [-3.2, -1.83, 20.47], [-1.87, 1.47, 33.26], [-3.67, 1.25, 30.7], [-2.98, 2.94, 29.43], [-1.86, 1.46, 28.12], [-3.68, 1.27, 25.61], [-1.87, 1.49, 23.1], [-2.95, 2.9, 21.8], [-3.7, 1.26, 20.45]], "largest_force_eV_per_A": 0.035}, "run_times": ["structure search with the learned potential PET-MAD and D3 (119 atoms): 174 s on 16 vCPUs (AMD EPYC).", "r²SCAN+rVV10 relaxation of a slab in our DFT code, 3 runs (56 to 119 atoms): 110 to 467 s each on 16 vCPUs (Intel Xeon).", "r²SCAN+rVV10 single point of a slab in our DFT code, 3 runs (56 to 119 atoms): 76 to 430 s each on 16 vCPUs (Intel Xeon)."]}